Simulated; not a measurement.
{"formula": "La3CrS6", "space_group": "Pnnm", "property": "magnetic ground state among collinear orders", "method": {"name": "r²SCAN", "program": "dft", "known_error": "On insulators without a U in our tests, it told rightly whether a magnet has a net moment or is an antiferromagnet in 124 of 135, missed measured ordered moments by 0.4 μB on average, and gave an order to 9 of 22 that really have none. Its competing phases and elements may have used any of our builds. Put on one zero, their energies agreed within 0.13 meV per atom in nine of ten, but about one magnetic run in fifty ended in another state."}, "notes": ["The moments are spins alone, and a site's is that within a sphere whose radius is about 0.4 of its atom's shortest bond.", "A label such as Cr1 counts that element's sites, in the structure's order."], "caution": "Some of these results are doubtful; see the notes after them.", "values": {"magnetic_order": "ferromagnetic", "kind_of_order_is_decided_in_this_method": false, "net_moment_μB_per_formula_unit": 3.0, "magnetisation_T": 0.15, "site_moments_μB": {"Cr1": 2.76, "Cr2": 2.85, "S5": -0.06, "S6": -0.07}, "list_of_orders": [{"order": "parallel spins", "energy_meV_per_magnetic_atom": 0}, {"order": "spins opposed in none of the Cr1–Cr1 pairs at 3.97 Å, none of the Cr1–Cr2 pairs at 7.22 Å and half at 8.22 Å", "energy_meV_per_magnetic_atom": 0.2}, {"order": "spins opposed in none of the Cr1–Cr1 pairs at 3.97 Å, none of the Cr1–Cr2 pairs at 7.22 Å and all at 8.22 Å", "energy_meV_per_magnetic_atom": 0.4}, {"order": "spins opposed in all of the Cr1–Cr1 pairs at 3.97 Å, half of the Cr1–Cr2 pairs at 7.22 Å and none at 8.22 Å", "energy_meV_per_magnetic_atom": 27}]}, "structure": {"cell": {"a": 13.889, "b": 16.445, "c": 3.97}, "sites": [["La", "4g", 0.2395, 0.0967, 0], ["La", "4g", 0.3223, 0.8526, 0], ["La", "4g", 0.4468, 0.2848, 0], ["Cr", "2a", 0, 0, 0], ["Cr", "2c", 0, 0.5, 0], ["S", "4g", 0.0989, 0.2449, 0], ["S", "4g", 0.1245, 0.902, 0], ["S", "4g", 0.1738, 0.4813, 0], ["S", "4g", 0.189, 0.7109, 0], ["S", "4g", 0.4221, 0.5704, 0], ["S", "4g", 0.4763, 0.0946, 0]], "relaxed_in": "r²SCAN", "starting_structure": "a calculated one from the Materials Project"}, "ground_state": {"method": "r²SCAN", "program": "dft", "energy_above_hull_meV_per_atom": 23}, "notes_on_the_results": {"notes": ["By their coarse meshes of k-points, the list's energies can be several meV off.", "The magnetic order is undecided, since the lowest states are too close to rank with confidence. One of them has opposed spins and no net moment, and the values are for another.", "This is the lowest state found from 13 collinear starts. The list's distances and energies, per Cr, are from rougher runs with fewer k-points, on the structure relaxed from parallel spins. With the full k-points, and relaxed only where that promised a gain, the best other state of short period (spins opposed in none of the Cr1–Cr1 pairs at 3.97 Å, none of Cr1–Cr2 at 7.22 Å and all at 8.22 Å) lies 0.4 meV per Cr higher. An order that turns over less often, as with two layers up and two down, or unevenly, as with one spin in four, lies closer to parallel spins, at +0.2 meV per Cr with the full k-points, but isn't counted as the best other state. The gap depends on the order: in r²SCAN and on the same k-points, another state, with opposed spins and no net moment, has a gap that is 0.09 eV wider. The list leaves out further states, from +1.6 up.", "Without a U, the gap in r²SCAN of a compound with moments on an open d shell can be several times too narrow."]}}